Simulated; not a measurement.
{"formula": "Zn5Se4S", "space_group": "P3m1", "property": "band gap", "method": {"name": "HSE06, without phonons or spin–orbit coupling, but for the values that name the coupling", "program": "dft", "known_error": "In our tests on 150 semiconductors to which it gave 1 to 4 eV, HSE06 missed the measured gap by 0.3 eV on average, and was up to about 1 eV too narrow in ionic ones."}, "notes": ["The change that spin–orbit coupling makes to the gap is from HSE06 made self-consistent with it.", "In our tests on 16 gaps under 4 eV, HSE06 with the coupling was 0.2 eV narrower than measured on average, and it can be 1 eV narrower in an ionic crystal."], "structure": {"cell": {"a": 3.962, "c": 32.532}, "sites": [["Zn", "1a", 0, 0, 0], ["Zn", "1a", 0, 0, 0.1954], ["Zn", "1a", 0, 0, 0.3905], ["Zn", "1a", 0, 0, 0.5936], ["Zn", "1a", 0, 0, 0.7967], ["Zn", "1b", "1/3", "2/3", 0.0934], ["Zn", "1b", "1/3", "2/3", 0.2888], ["Zn", "1b", "1/3", "2/3", 0.4921], ["Zn", "1b", "1/3", "2/3", 0.6952], ["Zn", "1b", "1/3", "2/3", 0.8982], ["Se", "1a", 0, 0, 0.1197], ["Se", "1a", 0, 0, 0.3151], ["Se", "1a", 0, 0, 0.5182], ["Se", "1a", 0, 0, 0.7213], ["Se", "1a", 0, 0, 0.9243], ["Se", "1b", "1/3", "2/3", 0.4166], ["Se", "1b", "1/3", "2/3", 0.6197], ["Se", "1b", "1/3", "2/3", 0.8228], ["S", "1b", "1/3", "2/3", 0.0215], ["S", "1b", "1/3", "2/3", 0.2169]], "relaxed_in": "r²SCAN", "starting_structure": "a calculated one from the Alexandria database"}, "values": {"band_gap_eV": 2.47, "gap_type": "direct", "valence_top_at": "Γ", "conduction_bottom_at": "Γ", "least_direct_gap_eV": 2.47, "band_gap_with_spin_orbit_eV": 2.33, "least_direct_gap_with_spin_orbit_eV": 2.33}, "measured": ["Measured on ZnS0.2Se0.8 (P63mc): band gap 2.84 eV (nanostructure, UV-vis absorption edge)."], "ground_state": {"method": "r²SCAN", "program": "dft", "energy_above_hull_meV_per_atom": 12, "band_gap_eV": 1.92, "magnetic_order": "none"}, "run_times": {"this_property": ["HSE06 single point with band energies, 2 runs (20 atoms, bands at 1 k-point): 47 s (25 k-points) and 86 s (36 k-points) on 16 vCPUs (AMD EPYC).", "r²SCAN+SOC single point with band energies (20 atoms, 25 k-points, with a search for the band edges over many further k-points): 30 s on 16 vCPUs (AMD EPYC).", "HSE06+SOC single point (20 atoms, 25 k-points): 2.1 min on 32 vCPUs (AMD EPYC).", "Together these used 1.9 vCPU-hours."]}}